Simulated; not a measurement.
{"formula": "BiInS2", "space_group": "P2_1/m", "property": "band gap", "method": {"name": "HSE06, without phonons or spin–orbit coupling, but for the values that name the coupling", "program": "dft"}, "notes": ["HSE06's band edges were sought on its k-mesh, at points where the ground state's bands lie at or near their edges, and where its own levels pointed to a narrower gap. So a place that symmetry doesn't fix is usually taken from those bands, and is only rough.", "The change that spin–orbit coupling makes to the gap is from HSE06 made self-consistent with it.", "In our tests on 16 gaps under 4 eV, HSE06 with the coupling was 0.2 eV narrower than measured on average, and it can be 1 eV narrower in an ionic crystal.", "Coordinates of k are in the reciprocal axes of the conventional cell."], "caution": "Some of these results are doubtful; see the notes after them.", "values": {"band_gap_eV": 0.23, "gap_type": "indirect, but nearly direct", "valence_top_at": "near k = (0.29, 0, −0.64)", "conduction_bottom_at": "zone-boundary point k = (0, 0, 0.5)", "least_direct_gap_eV": 0.25, "least_direct_gap_at": "zone-boundary point k = (0, 0, 0.5)", "band_gap_with_spin_orbit_eV": 0.0}, "structure": {"cell": {"a": 6.354, "b": 4.013, "c": 8.981, "beta": 112.83}, "sites": [["Bi", "2e", 0.19, 0.25, 0.019], ["In", "2e", 0.7525, 0.25, 0.482], ["S", "2e", 0.1729, 0.25, 0.6822], ["S", "2e", 0.3162, 0.25, 0.3408]], "relaxed_in": "r²SCAN+rVV10", "starting_structure": "a calculated one from the Alexandria database"}, "ground_state": {"method": "r²SCAN+rVV10", "program": "dft", "energy_above_hull_meV_per_atom": 23, "band_gap_eV": 0.0, "band_gap_with_spin_orbit_eV": 0.0, "magnetic_order": "none"}, "notes_on_the_results": {"notes": ["At their nearest, the two edges' k-points lie 0.28 Å⁻¹ apart.", "With the coupling, any gap is under 0.05 eV.", "The remaining notes are on the crystal's structure and ground state.", "The ground state's bands, in r²SCAN+rVV10, touch or overlap only slightly, and that functional can close a real gap."], "on_the_method": {"known_error": "In our tests on 27 semiconductors to which it gave under 1 eV, HSE06 missed the measured gap by 0.2 eV on average."}}, "run_times": {"this_property": ["HSE06 single point with band energies, 9 runs (8 atoms): from 10 s (36 k-points, bands at 5 k-points) to 32 s (80 k-points, bands at 5 k-points) on 16 vCPUs, summing to 2.9 min.", "HSE06+SOC single point with band energies (8 atoms, 45 k-points, bands at 3 k-points): 2.5 min on 16 vCPUs (AMD EPYC).", "Together these used 86 vCPU-minutes."]}}